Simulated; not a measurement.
{"formula": "Li4CoIrO6", "space_group": "C2", "property": "refractive index and optical absorption", "method": {"name": "r²SCAN+U by independent particles, moved to HSE06's gap, without excitons, local fields, phonons or spin–orbit coupling", "program": "dft", "known_error": "In our test on PbTe, whose gap spin–orbit coupling nearly closes, this method falsely made it a solar cell of 28% efficiency."}, "notes": ["Spin–orbit coupling, which is left out, may change the gap and this spectrum.", "The onsets share the error of HSE06's gap. In our one test on a magnet of a 4d or 5d metal HSE06's gap was about 2 eV wider than the measured one, and in 44 magnetic insulators of 3d metals it missed by 0.7 eV on average.", "The remaining notes are on the crystal's structure and ground state.", "The ground state's two gaps alone don't show whether spin–orbit coupling has inverted the bands.", "With spin–orbit coupling a gap in r²SCAN+U is usually too narrow, unless the bands are inverted, so it needn't be nearer the real one than the gap without.", "The magnetic orders were compared without spin–orbit coupling, which is strong on Ir, and can change which is lowest.", "r²SCAN+U can choose the wrong magnetic order, or give one to a crystal that really has none."], "caution": "Some of these results are doubtful; see the notes after them.", "structure": {"cell": {"a": 4.979, "b": 8.768, "c": 5.003, "beta": 108.84}, "sites": [["Li", "2a", 0, 0, 0], ["Li", "2a", 0, 0.3247, 0], ["Li", "2a", 0, 0.6852, 0], ["Li", "2b", 0, 0.1742, 0.5], ["Co", "2b", 0, 0.8344, 0.5], ["Ir", "2b", 0, 0.5041, 0.5], ["O", "4c", 0.2215, 0.6734, 0.7299], ["O", "4c", 0.2504, 0.4907, 0.2757], ["O", "4c", 0.2564, 0.3425, 0.7303]], "relaxed_in": "r²SCAN+U (U = 2.3 eV on Co)", "starting_structure": "a calculated one from the Open Quantum Materials Database"}, "values": {"refractive_index_at_long_wavelengths": 2.4, "electronic_permittivity": 5.77, "refractive_index_at_589_nm": 2.55, "refractive_index_at_589_nm_by_polarisation": {"at 57° from c": 2.2, "at 43° from c": 2.44, "at 42° from a": 2.96}, "birefringence_at_long_wavelengths": 0.321, "birefringence_at_589_nm": 0.763, "abbe_number": null, "onset_of_direct_absorption_at_1_per_μm_eV": 1.57, "onset_above_band_gap_eV": 0.01, "onset_of_direct_absorption_at_10_per_μm_eV": 1.75, "direct_absorption_at_589_nm_per_μm": 6.6, "efficiency_of_an_ideal_solar_cell_0.5_μm_thick_by_direct_absorption_percent": 29.7}, "ground_state": {"method": "r²SCAN+U", "program": "dft", "energy_above_hull_meV_per_atom": 24, "magnetic_order": "antiferromagnetic"}, "notes_on_the_results": {"notes": ["Spin–orbit coupling takes much of r²SCAN+U's gap, so this spectrum, which lacks it, may be far from the real one.", "Every transition is moved up by 1.24 eV, which makes the least direct gap 1.56 eV, as in HSE06. That is also its band gap.", "The transition across r²SCAN+U's least direct gap is forbidden or nearly so: its Kane energy 2|p|²/m is under 0.01 eV. No transition at that point up to 3.0 eV higher has a mean Kane energy of 1 eV.", "Some polarisation reaches 1 per μm at 1.56 eV, and at 1.69 eV all of them do, a spread of 0.13 eV. The first polarisation lies at 32° from b and the last at 30° from c, 84° apart.", "Up to 9 eV, the mean ε₂, smoothed by 0.1 eV, has 5 peaks, of which the lowest in energy and the most prominent are 2.4 at 1.8 eV, 2.8 at 2.5 eV, 3.6 at 3.2 eV and 6.5 at 7.7 eV.", "Light of 589 nm lies above the direct gap, so the index there is the real part of a complex one, which we haven't tested and which can change fast with the wavelength. The mean index rises by 0.0572 from 656 to 486 nm, for an Abbe number of 27.1, which doesn't count, since the crystal absorbs at or near those wavelengths.", "Sunlight (AM1.5G) offers 27.0 mA/cm² above the band gap of 1.56 eV, of which a film 500 nm thick on a mirror, with no reflection at its front, absorbs 25.6. With only the radiative loss of a perfect absorber with that gap, a film's efficiency would be 29.7%. That is as uncertain as the absorption near the edge.", "The shift exceeds the gap that it corrects, so the strength of the absorption near the edge is uncertain. Where that absorption is strong, the index is uncertain too, even at long wavelengths. In a magnet one shift for all transitions is crude, and those within an ion's own shell, which colour many such crystals, are missing. If p, d or f levels of Ir form a band edge, spin–orbit coupling mixes them, which can brighten a weak or forbidden transition, though not one that parity forbids, and can shrink the spread between polarisations.", "HSE06 can hold up moments and open a false gap in a compound of a 4d or 5d metal that is really a metal, as many ruthenates and molybdates are.", "If this gap lies between the filled and the empty d levels of Co, HSE06 may overstate it, since in pyrite it sets such levels over 1 eV farther apart than GW does (Zhang and Jiang, 2021, Front. Chem. 9, 747972). The onsets would then be too high, and the index too low.", "The remaining notes are on the crystal's structure and ground state.", "The crystal has moments on Ir, which has no U, and in our tests on such compounds the gap in r²SCAN+U was typically a third of HSE06's."]}, "run_times": {"this_property": ["HSE06 single point with band energies (24 atoms, 40 k-points, bands at 6 k-points, spin-polarised): 81 s on 16 vCPUs (AMD EPYC).", "r²SCAN+U single point with independent-particle optics (24 atoms, 210 k-points, 156 bands, k·p interpolation between the k-points, spin-polarised): 97 s on 16 vCPUs (AMD EPYC).", "r²SCAN+U single point with independent-particle optics (24 atoms, 210 k-points, 1 k-point for the optics, 47 empty bands, spin-polarised): 5.1 min on 16 vCPUs (Intel Xeon).", "Together these used 2.1 vCPU-hours."]}}